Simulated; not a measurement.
{"formula": "Pd9Cu2Au", "space_group": "P4/mmm", "property": "plasma frequency and Fermi velocity", "method": {"name": "r²SCAN", "program": "The DFT code and BoltzTraP2 26.3.1", "known_error": "In our tests on 28 metals, its plasma frequencies missed the measured ones by 13% in the median and were mostly too high, most of all in the magnets Fe and FeSn, at 1.7 and 2.6 times the measured."}, "notes": ["BoltzTraP2 interpolated the bands from 13536 irreducible k-points. The sums over the Fermi surface are at 300 K, without spin–orbit coupling. The plasma frequency is Drude's, unscreened. All electrons are taken to have one mean free path λ, which isn't calculated. Correlations that make electrons heavier are left out.", "These are the figures of the magnetic order that is given, and can change much with that order."], "caution": "The crystal's structure or ground state is in some doubt; see the notes after the results.", "values": {"plasma_frequency_eV": 5.82, "rms_fermi_velocity_1e5_m_per_s": 4.16, "resistivity_times_mean_free_path_1e-16_ohm_m2": 7.74, "lowest_plasma_frequency_eV": 5.59, "highest_plasma_frequency_eV": 5.94, "resistivity_times_mean_free_path_along_best_axis_1e-16_ohm_m2": 7.32, "resistivity_times_mean_free_path_along_worst_axis_1e-16_ohm_m2": 8.75}, "structure": {"cell": {"a": 3.887, "c": 11.604}, "sites": [["Pd", "1a", 0, 0, 0], ["Pd", "2e", 0, 0.5, 0.5], ["Pd", "2g", 0, 0, 0.3385], ["Pd", "4i", 0, 0.5, 0.1762], ["Cu", "2h", 0.5, 0.5, 0.3376], ["Au", "1c", 0.5, 0.5, 0]], "relaxed_in": "r²SCAN", "starting_structure": "a calculated one from the Alexandria database"}, "ground_state": {"method": "r²SCAN", "program": "dft", "energy_above_hull_meV_per_atom": 2, "magnetic_order": "ferromagnetic", "kind_of_order_is_decided_in_this_method": false}, "notes_on_the_results": {"notes": ["The plasma frequency is 5.94 eV in the ab plane and 5.59 along c, with a root mean square of 5.82.", "The resistivity times λ is 7.32 × 10⁻¹⁶ Ω m² in the ab plane and 8.75 along c, with a harmonic mean of 7.74.", "The mean plasma frequency is 4.17 eV for the majority spin and 4.07 eV for the minority spin, which add in squares. In these sums the two spins have 0.54 and 0.55 states per eV and atom, with root-mean-square velocities of 4.22 and 4.10 × 10⁵ m/s. With one relaxation time, the current's spin polarisation is 2%, in favour of the majority spin.", "The remaining notes are on the crystal's structure and ground state.", "The magnetic order is undecided, since the lowest states are too close to rank with confidence. DFT often gives a metal weak moments that the real one lacks, so this one's may not be real."]}, "run_times": {"this_property": ["r²SCAN single point with band energies, 75 runs (12 atoms, 486 k-points, spin-polarised): from 22 s (bands at 56 k-points) to 61 s (bands at 331 k-points) on 16 vCPUs, summing to 61 min.", "BoltzTraP2, band interpolation and Boltzmann transport, 5 runs (12 atoms): from 15 s (25 bands, 56 irreducible k-points) to 47 s (27 bands, 1,836 irreducible k-points) on 4 vCPUs (Intel Xeon), summing to 2.1 min.", "BoltzTraP2, band interpolation and Boltzmann transport, 2 runs (12 atoms, 28 bands): 3.0 min (5,066 irreducible k-points) and 16 min (13,536 irreducible k-points) on 32 vCPUs.", "Together these used 26 vCPU-hours."]}}